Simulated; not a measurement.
{"formula": "Y2Rh3Ir3B4", "space_group": "P2/m", "property": "relaxed structure and formation energy", "method": {"name": "r²SCAN", "program": "dft", "known_error": "On alloys and other crystals with few anions or none in our tests, it missed measured formation enthalpies by 0.05 eV per atom and volumes by 1.5% on average. Its competing phases and elements may have used any of our builds. Put on one zero, their energies agreed within 0.13 meV per atom in nine of ten, but about one magnetic run in fifty ended in another state."}, "notes": ["A learned potential took the relaxation's first steps, and DFT finished it. No distortion of lower symmetry was looked for, except any that an order of spins or orbitals brings, so the crystal may be unstable against one.", "The values with spin–orbit coupling rest on a further run, with no atom moved. All the others leave it out.", "The hull is built from a list of measured and predicted phases of these elements, in the same method. Most of those were relaxed by a learned potential and then loosely by DFT, which in a few left the potential's cell as it was.", "In our tests the cohesive energies of 22 transition metals missed by 0.4 eV per atom on average, and a compound carries its elements' errors in proportion.", "The states at the Fermi level are averaged over about 0.1 eV.", "A label such as Rh1 counts that element's sites, in the structure's order.", "The formation energy is relative to hcp Y (ferromagnetic in r²SCAN, unlike the real metal; the moments lower that metal by about 40 meV per Y atom), fcc Rh, fcc Ir and α-rhombohedral B.", "Our list of phases has no other structure of this formula, so none was compared."], "structure": {"cell": {"a": 5.406, "b": 3.126, "c": 9.391, "beta": 90.09}, "sites": [["Y", "2m", 0.2494, 0, 0.2501], ["Rh", "1b", 0, 0.5, 0], ["Rh", "1e", 0.5, 0.5, 0], ["Rh", "1f", 0, 0.5, 0.5], ["Ir", "1h", 0.5, 0.5, 0.5], ["Ir", "2n", 0.2494, 0.5, 0.7506], ["B", "2m", 0.2505, 0, 0.5837], ["B", "2m", 0.2499, 0, 0.9158]], "relaxed_in": "r²SCAN", "before_relaxation": {"source": "a guess, made by putting other elements into another crystal's structure, and relaxing or resizing it with learned potentials", "space_group": "P2/m", "cell": {"a": 5.441, "b": 3.068, "c": 9.475, "beta": 90.2}, "sites": [["Y", "2m", 0.2507, 0, 0.2496], ["Rh", "1b", 0, 0.5, 0], ["Rh", "1e", 0.5, 0.5, 0], ["Rh", "1f", 0, 0.5, 0.5], ["Ir", "1h", 0.5, 0.5, 0.5], ["Ir", "2n", 0.2471, 0.5, 0.7513], ["B", "2m", 0.2489, 0, 0.5837], ["B", "2m", 0.2495, 0, 0.9173]]}}, "values": {"formation_energy_eV_per_atom": -0.772, "energy_above_hull_meV_per_atom": 22, "cohesive_energy_eV_per_atom": 6.66, "band_gap_eV": 0.0, "states_at_fermi_level_per_eV_per_atom": 0.34, "unenhanced_sommerfeld_coefficient_mJ_per_K2_per_mol_of_atoms": 0.8, "density_g_per_cm3": 11.58, "volume_Å3_per_atom": 13.23, "magnetic_order": "none", "formation_energy_with_spin_orbit_eV_per_atom": -0.763, "band_gap_with_spin_orbit_eV": 0.0, "states_at_fermi_level_with_spin_orbit_per_eV_per_atom": 0.34, "dimensions_of_bonding": 3, "is_polar": false, "nearest_neighbours_Å": {"Ir–B": 2.2, "Rh–B": 2.21, "Y–B": 3.11}, "neighbours": {"Y": "6 B at 3.11 to 3.14 Å, 6 Ir (2 at 3.12 and 4 at 3.13 Å), 6 Rh at 3.13 Å and 2 Y at 3.13 Å", "Rh1 and Rh2": "4 B at 2.21 Å, 4 Rh (2 at 2.70 and 2 at 3.13 Å), 2 Ir at 2.70 Å and 4 Y at 3.13 Å", "Rh3": "4 B at 2.21 Å, 4 Ir (2 at 2.70 and 2 at 2.71 Å), 2 Rh at 3.13 Å and 4 Y at 3.13 Å", "Ir1": "4 B at 2.21 Å, 2 Rh at 2.70 Å, 2 Ir at 2.72 Å and 4 Y at 3.13 Å", "Ir2": "4 B (2 at 2.20 and 2 at 2.21 Å), 3 Rh (2 at 2.70 and 1 at 2.71 Å), 1 Ir at 2.72 Å and 4 Y (2 at 3.12 and 2 at 3.13 Å)", "B1": "4 Ir at 2.21 Å, 2 Rh at 2.21 Å and 3 Y (2 at 3.12 and 1 at 3.13 Å)", "B2": "2 Ir at 2.20 Å, 4 Rh at 2.21 Å and 3 Y (1 at 3.11, 1 at 3.13 and 1 at 3.14 Å)"}, "lowest_mixture_of_other_formulas": [{"formula": "Y3Ir8B6", "space_group": "Fmmm", "share_of_atoms": 0.415, "formation_energy_eV_per_atom": -0.811, "structure_is_by_analogy": true}, {"formula": "Y2Rh9B6", "space_group": "P6/mmm", "share_of_atoms": 0.242, "formation_energy_eV_per_atom": -0.702, "structure_is_from": "the Materials Project"}, {"formula": "Y2Rh2Ir3B4", "space_group": "Fmmm", "share_of_atoms": 0.201, "formation_energy_eV_per_atom": -0.846, "structure_is_from": "OQMD"}, {"formula": "YRh3B", "space_group": "Pm-3m", "share_of_atoms": 0.142, "formation_energy_eV_per_atom": -0.828, "structure_is_from": "the Materials Project"}], "energy_above_that_mixture_meV_per_atom": 22}, "notes_on_the_results": {"notes": ["The relaxed crystal is itself among the listed phases, one built by analogy with a form of Ce₂Rh₃Ir₃B₄.", "No lower state came from starting with parallel or opposed spins. The first, coarse run had moments, which died in the relaxation."]}, "run_times": {"relaxation_and_ground_state": ["The learned potential PET-MAD, first guess at the structure, which DFT may not use (12 atoms): 14 s on 4 vCPUs (AMD EPYC).", "r²SCAN single point, 2 runs (12 atoms): 7 s (192 k-points, light settings) and 20 s (60 k-points, spin-polarised) on 4 vCPUs (AMD EPYC).", "r²SCAN single point, 9 runs: from 7 s (12 atoms, 192 k-points, spin-polarised, light settings) to 24 s (24 atoms, 96 k-points, spin-polarised, light settings) on 16 vCPUs (AMD EPYC), summing to 1.8 min.", "r²SCAN relaxation, 3 runs (12 atoms): from 15 s (540 k-points, 4 steps) to 27 s (240 k-points, spin-polarised, 6 steps) on 16 vCPUs (AMD EPYC), summing to 64 s.", "r²SCAN single point with band energies (12 atoms, 270 k-points, bands at 381 k-points): 12 s on 16 vCPUs (AMD EPYC).", "r²SCAN single point with density of states (12 atoms, 135 k-points, 1,080-point k-mesh for the density of states): 11 s on 16 vCPUs (AMD EPYC).", "r²SCAN+SOC single point with density of states (12 atoms, 135 k-points, 1,080-point k-mesh for the density of states): 39 s on 16 vCPUs (AMD EPYC).", "Together these used 65 vCPU-minutes."]}}